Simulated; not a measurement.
{"material": "amorphous Si₇₈Y₂₂ oxynitride with 73% N", "family": "silicate glasses and oxynitrides", "design": {"base": "Si", "second": "Y", "second_percent": 22, "third": null, "third_percent": 0, "fourth": null, "fourth_percent": 0, "nitrogen": 73}, "nominal_atomic_percent": {"N": 42.39, "O": 15.68, "Si": 32.71, "Y": 9.23}, "method": "One cell of this glass, which learned potentials quenched from the melt and DFT then relaxed. One cell's values scatter about the glass's. Springs kept the hot anions from pairing. So fast a quench leaves more disorder than a real glass has, and the composition may really crystallise or unmix. VASP then calculated the cells in r²SCAN+rVV10 at one k-point, without spin. A cell counts as relaxed if no force is over 0.15 eV/Å. A learned potential proposes how the ions follow a strain or a field, and directions in which it slides are pinned. That can leave one cell's modulus a fifth too high. The moduli are Voigt's averages, an upper bound. Neighbours are counted within 1.32 times the cation's usual distance to its three nearest anions, and their means are over the cations. The mean bond length averages each kind of bond's median. The formation energy is from the elements' crystals and molecules, whose runs had their own cutoff and k-meshes, with no correction. The electrons' responses are plain r²SCAN's. The spectrum is of independent electrons on a finer mesh, with the empty bands raised by HSE06's shift. Tauc's line is fitted where α is 30,000 to 200,000 per cm, and no gap is given where it ends well below the cells' lowest transitions. The index is at 633 nm, from ε∞ in a finite field, with that spectrum's dispersion.", "check_against_measurements": {"summary": "Against measurements on dense films and bulk glasses of oxides and oxynitrides, this method's mean error, and its root-mean-square error in a change, were: density 1% low and 5% (45 cases); Young's modulus 18% low and 21% (29 cases); index 1% high and 3% (34 cases); dielectric constant κ 3% low and 37% (76 cases); Tauc gap 13% low and 23% (31 cases, and 1 with no value). Over amorphous materials of all sorts, they were 1% high and 2% for 50 bond lengths, and 1% high and 13% for 53 coordination numbers. No formation energy or thermal conductivity was compared.", "properties": {"density": {"bar": "met", "least_change_taken_as_resolved": "12%"}, "Young's modulus": {"bar": "missed, with an error in a change of 21% (23% among films), against a bar of 11% and 64% for predicting no change", "least_change_taken_as_resolved": "26%"}, "refractive index": {"bar": "missed, with an error in a change of 4.1% among films, against a bar of 3.5% and 19% for predicting no change", "least_change_taken_as_resolved": "7%"}, "dielectric constant κ": {"bar": "missed, with an error in a change of 37% (45% among films), against a bar of 15% and 90% for predicting no change", "least_change_taken_as_resolved": "45%"}, "Tauc gap": {"bar": "missed, with an error in a change of 23%, against a bar of 9% and 39% for predicting no change", "least_change_taken_as_resolved": "26%"}, "mean bond length": {"bar": "missed, with an error in a change of 2.7% among films, against a bar of 2% and 22% for predicting no change", "least_change_taken_as_resolved": "4%"}, "mean coordination number": {"bar": "missed, with an error in a change of 13% (15% among films), against a bar of 10% and 69% for predicting no change", "least_change_taken_as_resolved": "17%"}}}, "atoms_in_the_cell": {"N": 43, "O": 15, "Si": 33, "Y": 9}, "density_g_per_cm3": 3.53, "youngs_modulus_gpa": 173.117, "mean_coordination": 4.571, "mean_bond_length_angstrom": 1.933, "formation_energy_ev_per_atom": -1.727, "static_dielectric_constant": 10.631, "refractive_index": 2.002, "tauc_gap_ev": 4.673, "bulk_modulus_gpa": 123.085, "shear_modulus_gpa": 68.394, "electronic_dielectric_constant": 3.89, "hse06_gap_between_levels_at_gamma_ev": 4.476, "failures": [], "structure_from_the_learned_potential": {"cubic_cell_side_angstrom": 10.668, "positions_angstrom": {"N": [[7.189, 2.273, 5.864], [10.232, 4.852, 2.345], [7.913, 10.013, 10.234], [1.856, 6.434, 7.085], [7.724, 9.213, 7.589], [5.254, 5.074, 1.698], [1.33, 8.817, 8.347], [4.742, 0.071, 9.092], [2.269, 4.813, 2.201], [3.766, 6.38, 3.469], [0.003, 9.545, 0.145], [1.474, 7.404, 1.883], [7.233, 1.436, 8.64], [0.958, 3.298, 0.361], [7.839, 2.986, 3.27], [8.318, 9.89, 5.019], [3.996, 3.269, 3.575], [2.947, 3.43, 8.889], [1.228, 0.974, 9.434], [8.965, 4.615, 10.501], [8.522, 6.256, 4.089], [3.363, 1.558, 0.366], [10.158, 3.044, 8.717], [10.297, 7.649, 6.772], [6.101, 5.454, 5.714], [7.625, 4.206, 7.957], [2.73, 9.346, 10.526], [1.972, 8.521, 5.392], [7.808, 6.636, 7.076], [2.889, 10.617, 7.051], [0.93, 2.373, 2.972], [1.811, 2.55, 5.655], [9.46, 1.622, 0.087], [0.855, 6.17, 4.375], [2.594, 9.709, 2.548], [8.321, 0.228, 2.202], [9.941, 3.915, 5.035], [3.496, 4.474, 6.339], [5.013, 5.634, 8.286], [5.707, 10.432, 6.25], [9.772, 1.497, 4.861], [4.285, 1.837, 5.667], [0.02, 9.735, 3.715]], "O": [[6.41, 7.338, 2.437], [8.89, 7.807, 1.104], [6.61, 8.03, 5.159], [6.831, 1.801, 1.027], [4.94, 10.448, 1.193], [10.261, 5.539, 8.244], [4.067, 7.591, 1.023], [1.374, 6.644, 9.657], [0.328, 10.429, 6.282], [6.024, 0.972, 3.698], [2.406, 0.334, 4.485], [9.31, 7.811, 9.215], [4.375, 8.427, 7.542], [5.381, 3.0, 7.85], [9.546, 0.226, 8.304]], "Si": [[0.682, 7.097, 8.193], [8.563, 2.733, 4.811], [3.965, 10.568, 10.588], [6.544, 5.498, 7.397], [2.197, 2.368, 10.061], [10.26, 1.382, 9.133], [3.917, 4.642, 2.672], [7.381, 6.503, 5.375], [9.986, 3.26, 10.556], [8.08, 0.713, 0.572], [8.809, 7.862, 7.608], [7.081, 9.413, 6.017], [10.01, 5.34, 3.998], [9.167, 8.854, 10.539], [4.488, 10.078, 7.544], [9.879, 10.48, 5.044], [5.845, 1.247, 5.378], [4.16, 4.16, 7.886], [0.956, 7.158, 5.767], [1.696, 9.558, 3.978], [3.526, 3.288, 5.165], [7.27, 1.518, 2.696], [1.261, 9.86, 9.734], [7.013, 2.664, 7.528], [7.938, 10.585, 8.592], [2.771, 1.106, 5.868], [4.964, 6.73, 2.134], [2.015, 6.303, 3.018], [9.111, 4.481, 8.744], [2.644, 8.506, 1.397], [0.945, 3.774, 2.041], [1.577, 9.539, 6.825], [0.417, 2.559, 4.584]], "Y": [[0.058, 0.456, 1.945], [10.604, 6.39, 0.609], [3.807, 1.009, 2.657], [3.483, 7.313, 9.217], [7.595, 4.992, 2.121], [4.138, 6.66, 5.889], [5.374, 2.111, 9.901], [8.098, 8.631, 3.114], [1.274, 4.182, 7.306]]}}, "structure_relaxed_by_dft": {"cubic_cell_side_angstrom": 10.652, "positions_angstrom": {"N": [[7.178, 2.267, 5.863], [10.222, 4.847, 2.341], [7.899, 9.987, 10.219], [1.856, 6.427, 7.078], [7.691, 9.184, 7.582], [5.252, 5.077, 1.686], [1.32, 8.798, 8.33], [4.749, 0.065, 9.084], [2.27, 4.803, 2.207], [3.769, 6.374, 3.459], [0.006, 9.516, 0.137], [1.47, 7.401, 1.886], [7.198, 1.429, 8.641], [0.96, 3.295, 0.364], [7.832, 2.992, 3.268], [8.295, 9.86, 5.021], [4.019, 3.275, 3.57], [2.943, 3.433, 8.888], [1.225, 0.966, 9.408], [8.95, 4.605, 10.488], [8.515, 6.25, 4.082], [3.35, 1.548, 0.368], [10.149, 3.04, 8.7], [10.275, 7.632, 6.75], [6.092, 5.421, 5.697], [7.619, 4.196, 7.945], [2.729, 9.338, 10.502], [1.975, 8.507, 5.379], [7.791, 6.621, 7.064], [2.887, 10.6, 7.046], [0.922, 2.363, 2.97], [1.81, 2.548, 5.644], [9.448, 1.61, 0.074], [0.857, 6.158, 4.368], [2.555, 9.717, 2.529], [8.317, 0.237, 2.198], [9.928, 3.912, 5.027], [3.489, 4.469, 6.331], [5.011, 5.629, 8.276], [5.688, 10.41, 6.24], [9.747, 1.496, 4.881], [4.283, 1.835, 5.657], [0.007, 9.717, 3.719]], "O": [[6.406, 7.346, 2.432], [8.876, 7.791, 1.103], [6.573, 8.004, 5.147], [6.822, 1.814, 1.021], [4.937, 10.427, 1.208], [10.248, 5.536, 8.236], [4.057, 7.589, 1.021], [1.383, 6.633, 9.649], [0.332, 10.416, 6.269], [6.022, 0.974, 3.694], [2.408, 0.329, 4.485], [9.306, 7.794, 9.198], [4.36, 8.408, 7.53], [5.371, 3.007, 7.836], [9.507, 0.233, 8.271]], "Si": [[0.672, 7.086, 8.184], [8.546, 2.736, 4.811], [3.97, 10.552, 10.576], [6.531, 5.478, 7.381], [2.186, 2.363, 10.05], [10.242, 1.372, 9.103], [3.921, 4.644, 2.669], [7.362, 6.483, 5.359], [9.975, 3.249, 10.541], [8.063, 0.708, 0.567], [8.793, 7.846, 7.587], [7.051, 9.385, 6.009], [9.999, 5.334, 3.993], [9.15, 8.837, 10.518], [4.482, 10.062, 7.539], [9.853, 10.463, 5.046], [5.839, 1.243, 5.37], [4.151, 4.161, 7.879], [0.959, 7.144, 5.76], [1.687, 9.545, 3.975], [3.539, 3.287, 5.154], [7.267, 1.522, 2.693], [1.263, 9.844, 9.709], [7.004, 2.657, 7.525], [7.903, 10.56, 8.578], [2.771, 1.105, 5.865], [4.963, 6.729, 2.129], [2.016, 6.296, 3.016], [9.096, 4.476, 8.734], [2.632, 8.505, 1.387], [0.948, 3.768, 2.041], [1.578, 9.525, 6.814], [0.411, 2.547, 4.585]], "Y": [[0.092, 0.438, 1.93], [10.589, 6.394, 0.6], [3.8, 1.015, 2.66], [3.49, 7.29, 9.215], [7.6, 4.995, 2.096], [4.138, 6.671, 5.882], [5.348, 2.134, 9.891], [8.108, 8.612, 3.112], [1.266, 4.175, 7.282]]}}, "run_times": ["melt and quench on the learned potential PET-MAD-S 1.6 (with VASP's single points, to correct its pressure), 6 runs (98 to 100 atoms): 5,236 to 7,426 s each on 4 vCPUs (AMD EPYC).", "r²SCAN+rVV10 relaxation in VASP, 6 runs (98 to 100 atoms): 267 to 1,134 s each on 16 vCPUs (AMD EPYC).", "r²SCAN response to a field in VASP, 4 runs (98 to 100 atoms): 1,312 to 1,341 s each on 16 vCPUs (AMD EPYC, Intel Xeon).", "r²SCAN+rVV10 force constants in VASP, 4 runs (98 to 100 atoms): 573 to 647 s each on 16 vCPUs (AMD EPYC, Intel Xeon).", "r²SCAN+rVV10 elastic constants in VASP, 6 runs (98 to 100 atoms): 374 to 978 s each on 16 vCPUs (AMD EPYC, Intel Xeon).", "HSE06 levels in VASP, 4 runs (98 to 100 atoms): 134 to 169 s each on 16 vCPUs (AMD EPYC).", "r²SCAN optical spectrum in VASP, 4 runs (98 to 100 atoms): 539 to 708 s each on 16 vCPUs (AMD EPYC)."]}